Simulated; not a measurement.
{"formula": "Ba4Sr4Ca3", "space_group": "C2/m", "property": "electric field gradients and quadrupole couplings", "method": {"name": "r²SCAN", "program": "dft", "known_error": "In our tests on 74 crystals, 83 quadrupole couplings of various elements lay typically 10% from the measured ones, and within 25% four times in five, though small ones can be far off."}, "notes": ["The gradients are for atoms at rest. Vzz is the tensor's principal value of largest size. A coupling is the size of eQVzz/h, for the isotope's tabulated quadrupole moment Q (Stone, IAEA, INDC(NDS)-0833, 2021). A site's number counts its element's sites in the structure's order."], "caution": "Some of these results are doubtful; see the notes after them.", "values": {"sites": {"Ba1": {"Vzz_1e21_V_per_m2": 4.37, "asymmetry": 0.08, "isotope": "137Ba", "quadrupole_coupling_size_MHz": 24.9, "highest_NQR_line_MHz": 12.5}, "Ba2": {"Vzz_1e21_V_per_m2": -3.32, "asymmetry": 0.44, "isotope": "137Ba", "quadrupole_coupling_size_MHz": 18.9, "highest_NQR_line_MHz": 9.76}, "Sr1": {"Vzz_1e21_V_per_m2": 1.78, "asymmetry": 0.11, "isotope": "87Sr", "quadrupole_coupling_size_MHz": 13.1, "highest_NQR_line_MHz": 2.18}, "Sr2": {"Vzz_1e21_V_per_m2": 0.95, "asymmetry": 0.79, "isotope": "87Sr", "quadrupole_coupling_size_MHz": 7.02, "highest_NQR_line_MHz": 1.11}, "Ca1": {"Vzz_1e21_V_per_m2": -0.31, "asymmetry": 0.39, "isotope": "43Ca", "quadrupole_coupling_size_MHz": 0.301, "highest_NQR_line_MHz": 0.064}, "Ca2": {"Vzz_1e21_V_per_m2": -0.49, "asymmetry": 0.9, "isotope": "43Ca", "quadrupole_coupling_size_MHz": 0.48, "highest_NQR_line_MHz": 0.094}}}, "structure": {"cell": {"a": 43.063, "b": 6.908, "c": 4.218, "beta": 99.63}, "sites": [["Ba", "4i", 0.0933, 0, 0.7306], ["Ba", "4i", 0.2797, 0, 0.0683], ["Sr", "4i", 0.1847, 0, 0.3951], ["Sr", "4i", 0.4565, 0, 0.6043], ["Ca", "2a", 0, 0, 0], ["Ca", "4i", 0.3676, 0, 0.7673]], "relaxed_in": "r²SCAN", "starting_structure": "a calculated one from the Alexandria database"}, "ground_state": {"method": "r²SCAN", "program": "dft", "energy_above_hull_meV_per_atom": 16, "magnetic_order": "none", "kind_of_order_is_decided_in_this_method": false}, "notes_on_the_results": {"notes": ["At Sr1, Sr2, Ca1 and Ca2, a coarser mesh of k-points may change the gradient by up to a quarter, or by 0.04 × 10²¹ V/m² where it is small.", "Where the asymmetry is near 1, Vzz's sign and axis say little.", "The remaining notes are on the crystal's structure and ground state.", "The crystal's relaxation moved far from the starting structure.", "No moments are counted, by the atomic spheres and the net moment, but the run that gives the ground state's energy is spin-polarised, which the real crystal may not be. Its spin density's absolute value adds up to 0.56 μB per atom. Other results here may be for a state without spin. A rougher run with a net moment of 1 μB held in the primitive cell lay 18.4 meV per atom lower, so a state with moments probably lies lower."]}, "run_times": {"this_property": ["r²SCAN single point with electric field gradients, 2 runs (11 atoms): 13 s (144 k-points) and 18 s (320 k-points) on 16 vCPUs (AMD EPYC)."]}}